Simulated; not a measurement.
{"formula": "Li3PuTi2S6", "space_group": "C2/m", "property": "plasma frequency and Fermi velocity", "method": {"name": "r²SCAN", "program": "The DFT code and BoltzTraP2 26.3.1", "known_error": "In our tests on 28 metals, its plasma frequencies missed the measured ones by 13% in the median and were mostly too high, most of all in the magnets Fe and FeSn, at 1.7 and 2.6 times the measured."}, "notes": ["BoltzTraP2 interpolated the bands from 1057 irreducible k-points. The sums over the Fermi surface are at 300 K, without spin–orbit coupling. The plasma frequency is Drude's, unscreened. All electrons are taken to have one mean free path λ, which isn't calculated. Correlations that make electrons heavier are left out.", "In reality an actinide's 5f bands are much changed by spin–orbit coupling and by correlation, which are left out, so these figures are only a rough guide wherever those bands reach the Fermi level.", "These are the figures of the magnetic order that is given, and can change much with that order.", "The remaining notes are on the crystal's structure and ground state.", "A partly filled 5f shell has several states in r²SCAN, and a calculation can end in one that is up to 0.1 eV per atom above the lowest, with another gap and another ranking of the magnetic orders.", "r²SCAN puts the filled 5f levels of plutonium too high and the empty ones too low, which can close a gap.", "Without a U, r²SCAN can turn an insulating sulfide or selenide with moments into a metal, as r²SCAN did GaV₄S₈ in our tests, though most such metals had no gap in HSE06 either.", "r²SCAN can give a metal moments that are too large, or that the real one lacks, and can choose the wrong order."], "caution": "Some of these results are doubtful; see the notes after them.", "structure": {"cell": {"a": 6.35, "b": 11.139, "c": 6.468, "beta": 109.37}, "sites": [["Li", "2a", 0, 0, 0], ["Li", "4g", 0, 0.3335, 0], ["Pu", "2d", 0, 0.5, 0.5], ["Ti", "4h", 0, 0.1647, 0.5], ["S", "4i", 0.2229, 0, 0.7441], ["S", "8j", 0.2443, 0.1808, 0.2623]], "relaxed_in": "r²SCAN", "starting_structure": "a calculated one from the Alexandria database"}, "values": {"plasma_frequency_eV": 1.27, "rms_fermi_velocity_1e5_m_per_s": 2.24, "resistivity_times_mean_free_path_1e-16_ohm_m2": 77.4, "lowest_plasma_frequency_eV": 0.14, "highest_plasma_frequency_eV": 1.78, "resistivity_times_mean_free_path_along_best_axis_1e-16_ohm_m2": 42.6, "resistivity_times_mean_free_path_along_worst_axis_1e-16_ohm_m2": null}, "ground_state": {"method": "r²SCAN", "program": "dft", "energy_above_hull_meV_per_atom": 40, "magnetic_order": "antiferromagnetic", "kind_of_order_is_decided_in_this_method": false}, "notes_on_the_results": {"notes": ["The plasma frequency is 1.78 eV along b, 1.28 along a and 0.14 normal to the ab plane, with a root mean square of 1.27. On their own k-mesh, these sums have 0.22 states per eV and atom at the Fermi level.", "The resistivity times λ is 42.6 × 10⁻¹⁶ Ω m² along b, 66.1 along a and 7400 normal to the ab plane, with a harmonic mean of 77.4. A product of over 999 isn't given as a value, since it is only rough, and the k-mesh's noise can make it far too low.", "A plasma frequency under 0.2 eV may be mostly the k-mesh's noise.", "The remaining notes are on the crystal's structure and ground state.", "The ground state's moments on plutonium are the spins alone, without the orbital moments that spin–orbit coupling brings. The real moments on plutonium, and their order, may be quite different, or they may vanish.", "The magnetic order is undecided, since the lowest states are too close to rank with confidence.", "Spin–orbit coupling takes the ground state's density of states at the Fermi level from 0.21 to 0.12 per eV per atom."]}, "run_times": {"this_property": ["r²SCAN single point with band energies, 8 runs (24 atoms, 256 k-points, spin-polarised): from 2.6 min (bands at 72 k-points) to 19 min (bands at 529 k-points) on 16 vCPUs (Intel Xeon), summing to 58 min.", "BoltzTraP2, band interpolation and Boltzmann transport, 4 runs (24 atoms, 16 bands): from 5 s (72 irreducible k-points) to 10 s (1,057 irreducible k-points) on 4 vCPUs (AMD EPYC), summing to 25 s.", "Together these used 15 vCPU-hours."]}}